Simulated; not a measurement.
{"formula": "Sc4IrIn3", "space_group": "P4/mmm", "property": "relaxed structure and formation energy", "method": {"name": "r²SCAN", "program": "dft", "known_error": "On alloys and other crystals with few anions or none in our tests, it missed measured formation enthalpies by 0.05 eV per atom and volumes by 1.5% on average. Its competing phases and elements may have used one too. Put on one zero, their energies agreed within 0.13 meV per atom in nine of ten, but about one magnetic run in fifty ended in another state."}, "notes": ["A learned potential took the relaxation's first steps, and DFT finished it. No distortion of lower symmetry was looked for, except any that an order of spins or orbitals brings, so the crystal may be unstable against one.", "The values with spin–orbit coupling rest on a further run, with no atom moved and the spins started along c. All the others leave it out.", "The hull is built from a list of measured and predicted phases of these elements, in the same method. Most of those were relaxed by a learned potential and then loosely by DFT, which in a few left the potential's cell as it was.", "In our tests the cohesive energies of 22 transition metals missed by 0.4 eV per atom on average, and a compound carries its elements' errors in proportion.", "The states at the Fermi level are averaged over about 0.1 eV.", "A label such as Sc1 counts that element's sites, in the structure's order.", "The formation energy is relative to hcp Sc (ferromagnetic in r²SCAN, unlike the real metal; the moments lower that metal by about 40 meV per Sc atom), fcc Ir and tetragonal In.", "Our list of phases has no other structure of this formula, so none was compared.", "r²SCAN can give a metal moments that are too large, or that the real one lacks, and can choose the wrong order."], "caution": "Some of these results are doubtful; see the notes after them.", "structure": {"cell": {"a": 3.162, "c": 16.715}, "sites": [["Sc", "2g", 0, 0, 0.0992], ["Sc", "2g", 0, 0, 0.3673], ["Ir", "1c", 0.5, 0.5, 0], ["In", "1d", 0.5, 0.5, 0.5], ["In", "2h", 0.5, 0.5, 0.2368]], "relaxed_in": "r²SCAN", "before_relaxation": {"source": "a calculated one from the Alexandria database", "space_group": "P4/mmm", "cell": {"a": 3.166, "c": 16.854}, "sites": [["Sc", "2g", 0, 0, 0.0993], ["Sc", "2g", 0, 0, 0.3677], ["Ir", "1c", 0.5, 0.5, 0], ["In", "1d", 0.5, 0.5, 0.5], ["In", "2h", 0.5, 0.5, 0.237]]}}, "values": {"formation_energy_eV_per_atom": -0.695, "energy_above_hull_meV_per_atom": 5, "cohesive_energy_eV_per_atom": 4.5, "band_gap_eV": 0.0, "states_at_fermi_level_per_eV_per_atom": 0.46, "unenhanced_sommerfeld_coefficient_mJ_per_K2_per_mol_of_atoms": 1.08, "density_g_per_cm3": 7.12, "volume_Å3_per_atom": 20.89, "magnetic_order": "antiferromagnetic", "kind_of_order_is_decided_in_this_method": false, "net_moment_μB_per_formula_unit": 0.0, "formation_energy_with_spin_orbit_eV_per_atom": -0.693, "band_gap_with_spin_orbit_eV": 0.0, "states_at_fermi_level_with_spin_orbit_per_eV_per_atom": 0.45, "dimensions_of_bonding": 3, "is_polar": false, "nearest_neighbours_Å": {"Sc–Ir": 2.78, "Sc–In": 3.12}, "neighbours": {"Sc1": "4 Ir at 2.78 Å, 5 Sc (4 at 3.16 and 1 at 3.32 Å) and 4 In at 3.21 Å", "Sc2": "8 In (4 at 3.12 and 4 at 3.15 Å) and 4 Sc at 3.16 Å [cuboctahedron]", "Ir": "8 Sc at 2.78 Å and 4 Ir at 3.16 Å [distorted cuboctahedron]", "In1": "8 Sc at 3.15 Å and 4 In at 3.16 Å [cuboctahedron]", "In2": "8 Sc (4 at 3.12 and 4 at 3.21 Å) and 4 In at 3.16 Å [cuboctahedron]"}, "shortest_distances_of_other_pairs_Å": {"Ir–In": 3.96}, "lowest_mixture_of_other_formulas": [{"formula": "ScIn", "space_group": "P4/mmm", "share_of_atoms": 0.625, "formation_energy_eV_per_atom": -0.556, "structure_is_from": "the Materials Project"}, {"formula": "Sc3Ir2In", "space_group": "P4/mmm", "share_of_atoms": 0.375, "formation_energy_eV_per_atom": -0.94, "structure_is_from": "Alexandria"}], "energy_above_that_mixture_meV_per_atom": 5}, "notes_on_the_results": {"notes": ["The relaxed crystal is itself among the listed phases, one from Alexandria.", "The magnetic order is undecided, since the lowest states are too close to rank with confidence."]}, "run_times": {"relaxation_and_ground_state": ["The learned potential PET-MAD, first guess at the structure, which DFT may not use (8 atoms): 12 s on 4 vCPUs (AMD EPYC).", "r²SCAN single point, 8 runs: from 12 s (8 atoms, 256 k-points, light settings) to 43 s (8 atoms, 484 k-points, spin-polarised) on 4 vCPUs (AMD EPYC), summing to 3.7 min.", "r²SCAN single point, 4 runs (16 atoms, 128 k-points, spin-polarised, light settings): 14 to 17 s each on 16 vCPUs (AMD EPYC), summing to 62 s.", "r²SCAN relaxation (8 atoms, 256 k-points, spin-polarised, 6 steps): 18 s on 16 vCPUs (AMD EPYC).", "r²SCAN single point, 4 runs (16 atoms, 128 k-points, spin-polarised, light settings): 51 to 54 s each on 4 vCPUs (AMD EPYC), summing to 3.5 min.", "r²SCAN single point with band energies (8 atoms, 484 k-points, bands at 162 k-points, spin-polarised): 24 s on 16 vCPUs (AMD EPYC).", "r²SCAN single point with density of states (8 atoms, 162 k-points, 1,296-point k-mesh for the density of states, spin-polarised): 20 s on 16 vCPUs (AMD EPYC).", "r²SCAN+SOC single point with density of states (8 atoms, 162 k-points, 1,296-point k-mesh for the density of states): 1.7 min on 16 vCPUs (AMD EPYC).", "Together these used 90 vCPU-minutes."]}}